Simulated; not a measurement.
{"formula": "K2Te", "space_group": "Fm-3m", "property": "point defect", "of": {"defect": "F on Te's site"}, "method": {"name": "r²SCAN+rVV10 supercell at one k-point, searched from several starting structures in PBEsol, corrected for its size, and set against HSE06's band edges", "program": "VASP 6.6.1, with our DFT code for the band edges and the permittivity, and pydefect 0.10.1 for the correction"}, "notes": ["Charges from +1 to −1 were calculated, in a supercell of 48 atoms whose images lie 14.1 Å apart. There, at one mean-value k-point, away from Γ, VASP relaxed twelve defect structures with PBEsol, and then, with r²SCAN+rVV10, the best at each charge that the defect held. A relaxation stops, often at its first step in the second functional, once it is predicted to gain under 4 meV more in the first or 8 meV in the second, and that gain is counted. One that runs out of steps may have up to 50 meV left. The size correction (after Kumagai and Oba) uses a static permittivity of 5.4.", "The remaining notes are on the crystal's structure and ground state.", "The gap in r²SCAN+rVV10 is typically 20 to 30% too narrow, by our tests.", "With spin–orbit coupling a gap in r²SCAN+rVV10 is usually too narrow, so it needn't be nearer the real one than the gap without."], "caution": "Some of these results are doubtful; see the notes after them.", "values": {"host_band_gap_eV": 2.99, "stable_charges": [1, 0], "transition_levels": [{"charges": "+1/0", "above_valence_band_eV": 2.07, "below_conduction_band_eV": 0.93}], "formation_energy_with_fermi_level_at_valence_band_top_eV": {"+1": -0.63, "0": 1.44, "-1": 4.45}, "formation_energy_with_fermi_level_in_mid_gap_eV": 0.87, "growth_for_these_energies": {"favours_the_defect": "most", "chemical_potentials_from_elements_at_0_K_eV": {"F": -6.22, "Te": -3.62}, "in_equilibrium_with": ["elemental K", "solid K₃TeF from OQMD"]}, "unpaired_electrons": {"+1": 0, "0": 1}, "capture_of_a_carrier": {"charge_before": 0, "captures": "hole", "zero_phonon_line_eV": 2.07, "relaxation_energy_eV": 0.51, "mean_phonon_energy_meV": 15, "huang_rhys_factor": 33.8, "classical_barrier_to_nonradiative_capture_eV": 1.19, "emission_peak_if_radiative_eV": 1.56, "emission_width_at_300_K_eV": 0.39}}, "structure": {"cell": {"a": 8.12}, "sites": [["K", "8c", 0.25, 0.25, 0.25], ["Te", "4a", 0, 0, 0]], "relaxed_in": "r²SCAN+rVV10", "starting_structure": "a measured one from the Crystallography Open Database"}, "ground_state": {"method": "r²SCAN+rVV10", "program": "our DFT code", "energy_above_hull_meV_per_atom": 0, "magnetic_order": "none"}, "notes_on_the_results": {"notes": ["Aligned by the mean electrostatic potential, HSE06's valence-band top lies 0.28 eV below r²SCAN+rVV10's, and its conduction-band bottom 0.20 eV above r²SCAN+rVV10's, whose gap is 2.52 eV with the supercell's settings. These values leave out spin–orbit coupling, which narrows the ground state's gap by 0.21 eV. Unless it is said below, a deep level stays put while those edges move, so its depth changes by that edge's shift.", "No negative state was found to be stable in the gap (though the crossing (0/−1) lies only 0.02 eV inside the conduction band).", "At a charge of +1, it has 4 K at 2.70 Å, where Te had 8 K at 3.52 Å (of which 4 K are now 4.85 Å away), and lies 1.4 Å off the site. At a charge of 0, with one unpaired electron and 55% of the atoms' spin on four K, it has 4 K at 2.62 Å, where Te had 8 K at 3.52 Å (of which 4 K are now 5.12 Å away), and lies 2.0 Å off the site.", "At a charge of 0 the defect can capture a hole from the valence-band top, which frees 2.07 eV. The atoms then move, by 4.0 amu^½ Å in mass-weighted distance, and give 0.51 eV to phonons, so the emission peaks at 1.56 eV. Of that relaxation, 0.19 eV is the correction for the cell's size, mostly for the ions' polarisation beyond it. The motion and its forces are only those within the cell. By the forces that set off that motion, the phonons' mean energy is 15 meV, and so the Huang–Rhys factor is 34. That makes the band 0.21 eV wide at half its height in the cold, and 0.39 eV at 300 K. The two states' parabolas cross 1.2 eV up, which is the classical barrier to capture without light. Any error in HSE06's gap passes into these energies. Stiff modes rule the phonons' mean energy, so the Huang–Rhys factor is a lower bound. The hole is taken from its band's edge, though by this method it first traps itself in this crystal, by 0.30 eV, which would lower the zero-phonon line by as much. In our tests in GaN, this method's emission peaks were 0.15 to 0.9 eV too low.", "F₂ is taken as no richer than at 1000 K and 1 bar, and all else is at 0 K. With the Fermi level less than 0.63 eV above the valence-band top its energy is below zero, so it would form until it had pushed the Fermi level back.", "At a charge of 0 it has moved so far that it is really an interstitial beside a vacancy. Only the nearest neighbours are listed, so longer bonds may be left out. HSE06 often makes so wide a gap too narrow, by a few tenths of an eV or, in the widest, by over 2 eV, so levels may lie further from one edge or both than is given, and one just inside the true gap may be missed. The edges' error also passes into the formation energies of charged states, and of those with a shallow or localised carrier.", "Another form of this crystal is 1 meV per atom lower, so this one may be unstable to a distortion that this supercell can't hold."], "on_the_method": {"known_error": "Twenty donors' levels were 0.15 eV from measured ones on average, but the seven deeper than 0.1 eV were 0.4 off and the worst 1.4; formation energies were 0.5 eV off for Schottky and Frenkel pairs, nearly all in halides, and a like calculation of neutral oxygen vacancies was 0.8 eV off."}}, "run_times": {"this_property": ["Our DFT code, r²SCAN single point, 2 runs (3 atoms): 4 s (4×4×4 k-mesh) and 4 s (7×7×7 k-mesh) on 4 vCPUs (AMD EPYC).", "Our DFT code, r²SCAN single point with band energies, 2 runs (3 atoms, 4×4×4 k-mesh): 3 s (bands at 12 k-points) and 4 s (bands at 33 k-points) on 4 vCPUs (AMD EPYC).", "Our DFT code, HSE06 single point with band energies (3 atoms, 4×4×4 k-mesh, bands at 1 k-point): 10 s on 16 vCPUs (AMD EPYC).", "Our DFT code, r²SCAN single point with band energies (3 atoms, 5×5×5 k-mesh, bands at 4 k-points): 5 s on 4 vCPUs (AMD EPYC).", "Our DFT code, r²SCAN DFPT Γ-point phonons, permittivity and Born charges with their ground state (3 atoms, 5×5×5 k-mesh, further k-points of its own for the field's response): 17 s on 4 vCPUs (AMD EPYC).", "pydefect, finite-size charge corrections, 12 runs: 2 s each on 4 vCPUs, summing to 24 s.", "Its runs, timed or not, include those on the perfect crystal, and any on an element, but not those behind its hull of competing phases."]}}